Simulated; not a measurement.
{"formula": "LuH2", "space_group": "Fm-3m", "property": "sound speeds, the Debye temperature, and rough estimates of the thermal conductivity", "method": {"name": "Christoffel's equation for sound, starting from the crystal as relaxed in vdW-DF-cx", "program": "VASP 6.6.1", "run_in": "vdW-DF-cx", "by_quantity": ["Debye temperature, longitudinal speed of sound, transverse speed of sound: vdW-DF-cx, from the elastic constants"], "in_general": "The elastic constants, from strained cells in the ground state's own method, give the speeds and the Debye temperature. Cahill's model gives the conductivity of a glass, and Slack's formula a rough one for the crystal, with no scattering calculated and the anharmonicity guessed from Poisson's ratio. In our test on 51 measured crystals, with r²SCAN's elastic constants, Slack's was typically off by a factor of 2.6, either way. The ground state's own program gives the stresses. Our own scripts fit the elastic constants to them, and apply the published formulas."}, "structure": {"cell": {"a": 4.973}, "sites": [["Lu", "4a", 0, 0, 0], ["H", "8c", 0.25, 0.25, 0.25]], "relaxed_in": "vdW-DF-cx", "starting_structure": "a measured one from the Crystallography Open Database"}, "values": {"longitudinal_sound_speed_of_a_polycrystal_in_km/s": 4.32, "shear_sound_speed_of_a_polycrystal_in_km/s": 2.53, "Debye_mean_of_the_sound_speeds_in_km/s": 2.78, "highest_sound_speed_in_any_direction_in_km/s": 4.62, "lowest_sound_speed_in_any_direction_in_km/s": 2.07, "acoustic_impedance_of_a_polycrystal_in_MRayl": 41.3, "Debye_temperature_from_the_elastic_constants_in_K": 382, "least_lattice_thermal_conductivity_at_300_K_by_Cahill's_model_in_W/(m_K)": 1.0, "lattice_thermal_conductivity_at_300_K_by_Slack's_formula_in_W/(m_K)": null}, "notes_on_the_results": {"notes": ["Sound, from the elastic constants by VASP's vdW-DF-cx: in a polycrystal 4.32 km/s lengthwise and 2.53 in shear, from a bulk modulus of 96.5 GPa, a shear modulus of 61.4 GPa and a density of 9.56 g/cm³. Its acoustic impedance is 41.3 MRayl.", "The three waves' speeds in km/s are 3.98, 2.90 and 2.90 along a. Over all directions they range from 2.07 to 4.62.", "Debye temperature: 382 K, from a mean speed of 2.78 km/s, which is over the single crystal's directions and weights the slowest waves most.", "Cahill's model gives 1.00 W/(m K) at 300 K for the conductivity that its lattice would have as a glass, which is roughly the least that it could have.", "In vdW-DF-cx it is a metal, whose electrons carry and scatter heat, so Slack's estimate is left out."]}, "run_times": {"this_calculation": ["The learned potential PET-OMat, finite-difference Hessian to precondition DFT's relaxation, 2 runs (3 atoms): 6 to 7 s each on 4 vCPUs (Intel Xeon).", "VASP, vdW-DF-cx relaxation in a fixed cell for the elastic constants, 2 runs (3 atoms, 21×21×21 k-mesh, 2 steps): 2.4 to 2.6 min each on 16 vCPUs (AMD EPYC).", "Together these used 81 vCPU-minutes."]}}